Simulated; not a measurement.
{"formula": "K3Mn2Cl2F5", "space_group": "I4/mmm", "property": "refractive index and optical absorption", "method": {"name": "r²SCAN+U by independent particles, moved to HSE06's gap, without excitons, local fields, phonons or spin–orbit coupling", "program": "dft", "known_error": "We have no test on magnets, and in our tests on 54 other crystals with direct gaps over 1.2 eV, it missed the refractive index measured below the gap by 3% on average."}, "notes": ["In a magnet one shift for all transitions is crude, and those within an ion's own shell, which colour many such crystals, are missing.", "The onsets share the error of HSE06's gap. We have no test on such salts of divalent manganese, and in our tests on ten ionic halides without moments, to which it gave 4 to 6 eV, HSE06 was 1.1 to 2.6 eV narrower than the measured band gap.", "The remaining notes are on the crystal's structure and ground state.", "In our tests on five chlorides and bromides, the gap in r²SCAN with a U was up to 1.5 eV too narrow. We have tested no fluoride, whose gap may be several eV too narrow.", "r²SCAN+U can choose the wrong magnetic order, or give one to a crystal that really has none."], "values": {"refractive_index_at_long_wavelengths": 1.55, "electronic_permittivity": 2.4, "refractive_index_at_589_nm": 1.56, "refractive_index_at_589_nm_by_polarisation": {"across c": 1.55, "along c": 1.58}, "birefringence_at_long_wavelengths": 0.028, "birefringence_at_589_nm": 0.03, "abbe_number": 61, "onset_of_direct_absorption_at_1_per_μm_eV": 6.33, "onset_above_band_gap_eV": 0.89, "onset_of_direct_absorption_at_10_per_μm_eV": 7.38, "direct_absorption_at_589_nm_per_μm": 0, "efficiency_of_an_ideal_solar_cell_0.5_μm_thick_by_direct_absorption_percent": 0.0}, "structure": {"cell": {"a": 4.272, "c": 23.717}, "sites": [["K", "2a", 0, 0, 0], ["K", "4e", 0, 0, 0.1699], ["Mn", "4e", 0, 0, 0.4123], ["Cl", "4e", 0, 0, 0.3062], ["F", "2b", 0, 0, 0.5], ["F", "8g", 0, 0.5, 0.085]], "relaxed_in": "r²SCAN+U (U = 1.7 eV on Mn)", "starting_structure": "a calculated one from the Alexandria database"}, "ground_state": {"method": "r²SCAN+U", "program": "dft", "energy_above_hull_meV_per_atom": 0, "magnetic_order": "antiferromagnetic"}, "notes_on_the_results": {"notes": ["Every transition is moved up by 0.91 eV, which makes the least direct gap 5.57 eV, as in HSE06. The band gap in HSE06 is 5.44 eV, and without phonons nothing is absorbed between the two.", "The transition across r²SCAN+U's least direct gap is forbidden or nearly so: its Kane energy 2|p|²/m is under 0.01 eV. The first transition at that point whose mean Kane energy is 1 eV or more lies 1.96 eV higher.", "Direct absorption that is under 1 per μm, but can still matter in a thick piece, begins at the least direct gap of 5.57 eV.", "Some polarisation reaches 1 per μm at 6.23 eV, and at 6.45 eV all of them do, a spread of 0.22 eV. By axis, it is first reached at 6.45 eV across c and 6.23 eV along c.", "Up to 13 eV, the mean ε₂, smoothed by 0.1 eV, has 6 peaks, of which the lowest in energy and the most prominent are 1.2 at 7.7 eV, 1.5 at 8.5 eV, 2.7 at 9.9 eV and 2.9 at 12.5 eV."]}, "run_times": {"this_property": ["HSE06 single point with band energies (24 atoms, 15 k-points, bands at 6 k-points, spin-polarised): 46 s on 16 vCPUs (AMD EPYC).", "r²SCAN+U single point with independent-particle optics (24 atoms, 100 k-points, 212 bands, k·p interpolation between the k-points, spin-polarised): 87 s on 16 vCPUs (AMD EPYC).", "r²SCAN+U single point with independent-particle optics (24 atoms, 100 k-points, 1 k-point for the optics, 72 empty bands, spin-polarised): 72 s on 16 vCPUs (AMD EPYC).", "Together these used 55 vCPU-minutes."]}}